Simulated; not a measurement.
{"formula": "TlBeF3", "space_group": "Pnma", "property": "spin–orbit splittings at the band edges", "method": {"name": "r²SCAN with spin–orbit coupling", "program": "dft", "known_error": "In our tests on 11 semiconductors with no atom heavier than tellurium, r²SCAN's split-off energies were typically 5% under the measured ones (in Carrier and Wei, arXiv:cond-mat/0403409), while its gaps are usually too narrow, and its spin splittings have had only one test against measurement (Sakano et al., arXiv:1205.3005)."}, "notes": ["The bands, and so the gap, were made self-consistent with spin–orbit coupling, with no atom moved.", "The crystal has an inversion, which with time reversal keeps every level twofold, so no band's spins are split.", "Coordinates of k are in the reciprocal axes of the conventional cell.", "The remaining notes are on the crystal's structure and ground state.", "Without spin–orbit coupling, the gap in r²SCAN of a halide of Tl or Pb is typically about 10% too narrow.", "With spin–orbit coupling a gap in r²SCAN is usually too narrow, so it needn't be nearer the real one than the gap without."], "structure": {"cell": {"a": 4.628, "b": 5.846, "c": 11.444}, "sites": [["Tl", "4c", 0.2294, 0.25, 0.1098], ["Be", "4c", 0.3208, 0.25, 0.8283], ["F", "4c", 0.1519, 0.25, 0.7083], ["F", "8d", 0.242, 0.5344, 0.3983]], "relaxed_in": "r²SCAN", "starting_structure": "a calculated one from the Alexandria database"}, "values": {"r²SCAN_gap_without_the_coupling_eV": 5.09, "r²SCAN_gap_with_the_coupling_eV": 4.84, "valence_top_at": "near k = (0.33, 0.46, 0)", "conduction_bottom_at": "near k = (0.46, 0, 0)", "valence_spin_splitting_meV": 0, "valence_spin_splitting_coefficient_α_eV_Å": 0, "conduction_spin_splitting_meV": 0, "conduction_spin_splitting_coefficient_α_eV_Å": 0}, "ground_state": {"method": "r²SCAN", "program": "dft", "energy_above_hull_meV_per_atom": 0, "magnetic_order": "none"}, "notes_on_the_results": {"notes": ["Without the coupling, neither edge is a threefold level that lies clear of the other bands, so no split-off energy is given."]}, "run_times": {"this_property": ["r²SCAN+SOC single point with band energies (20 atoms, 36 k-points, with a search for the band edges over many further k-points): 27 s on 16 vCPUs (Intel Xeon)."]}}